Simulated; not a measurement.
{"formula": "AuSn3Sb2", "space_group": "Immm", "property": "orbital make-up of the electronic states", "method": {"name": "r²SCAN+rVV10, with Löwdin's projections of the states", "program": "our DFT code", "known_error": "In our tests on 61 crystals, our DFT code and VASP agreed within 0.05 eV on a centre and 1 point on a share nine times in ten, but another choice of orbitals often changes a share by 10 to 60% of itself, and typically moves a centre by 0.1 eV, or by 0.3 for an early metal's d and 0.7 for a metal's p."}, "notes": ["Our DFT code projects the states on free atoms' orbitals, made orthogonal by Löwdin's method, and our own script averages over energy, so counts and shares are approximate.", "A shell's centre is the mean energy of the middle 80% of its filled states, over all its element's atoms, and its marks are the means around their 10% and 90% points. Its count includes its share of the bonds, so a formally empty shell has one too.", "Energies are from the Fermi level, and states are counted down to −12 eV, or −17 for Sn 5s, Sn 5p, Sb 5s and Sb 5p. A shell may have gaps between its marks, so its centre is a mean and needn't be a level. Weight in a distant band can pull a mark far out, and the centre too.", "Densities of states are of both spins, and are converged to about 5%, except beside narrow peaks and in dips. Those at the Fermi level are averaged over about 0.1 eV, so beside a steep edge they take in its tail.", "The rest of the states lies in shells that aren't named, such as most elements' outer s, or in no orbital, as between the atoms. Most metals' empty p shells aren't projected on, so their neighbours' counts and shares take in part of that weight.", "These states are calculated without spin–orbit coupling, which would split Au 5d, Sb 5p and Sn 5p."], "structure": {"cell": {"a": 3.305, "b": 5.239, "c": 17.789}, "sites": [["Au", "2a", 0, 0, 0], ["Sn", "2c", 0.5, 0.5, 0], ["Sn", "4i", 0, 0, 0.1541], ["Sb", "4i", 0, 0, 0.3269]], "relaxed_in": "r²SCAN+rVV10", "starting_structure": "a calculated one from the Alexandria database"}, "values": {"filled_shells": {"Au 5d": {"electrons_per_atom": 9.7, "centre_eV": -4.49, "lower_mark_eV": -5.5, "upper_mark_eV": -3.3}, "Sn 5s": {"electrons_per_atom": 1.7, "centre_eV": -6.76, "lower_mark_eV": -10.2, "upper_mark_eV": -1.8}, "Sn 5p": {"electrons_per_atom": 2.4, "centre_eV": -3.55, "lower_mark_eV": -9.2, "upper_mark_eV": -0.6}, "Sb 5s": {"electrons_per_atom": 1.7, "centre_eV": -9.13, "lower_mark_eV": -11.7, "upper_mark_eV": -3.7}, "Sb 5p": {"electrons_per_atom": 3.2, "centre_eV": -3.26, "lower_mark_eV": -8.1, "upper_mark_eV": -0.7}}, "states_at_the_fermi_level_per_eV_per_atom": 0.46, "mean_states_per_eV_per_atom_in_ranges_from_the_fermi_level": {"−1.5 to 0 eV": 0.45, "−0.3 to 0 eV": 0.47, "0 to 0.3 eV": 0.43, "0 to 1.5 eV": 0.44}, "shares_at_the_fermi_level_percent": {"Sn 5p": 45, "Sb 5p": 32, "Sn 5s": 9, "Sb 5s": 3, "Au 5d": 3, "the rest": 7}, "states_at_the_fermi_level_per_eV_per_atom_of_its_element": {"Au 5d": 0.093, "Sn 5s": 0.087, "Sn 5p": 0.41, "Sb 5s": 0.046, "Sb 5p": 0.44}}, "ground_state": {"method": "r²SCAN+rVV10", "program": "our DFT code", "energy_above_hull_meV_per_atom": 129, "magnetic_order": "none"}, "notes_on_the_results": {"notes": ["Within 1.5 eV of the Fermi level the density of states, per eV and atom and averaged over about 0.1 eV, is highest (0.49) at the upper end of that range. Within 1.5 eV of the Fermi level it is lowest (0.41) at +0.35 eV."]}, "run_times": {"this_property": ["Our DFT code, r²SCAN+rVV10 single point with density of states (6 atoms, 11×11×11 k-mesh, 20×20×20 k-mesh for the density of states): 92 s on 16 vCPUs (Intel Xeon)."]}}